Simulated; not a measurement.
{"material": "amorphous Si₆₇B₃₃ oxynitride with 38% N", "nominal_atomic_percent": {"B": 12.98, "N": 23.05, "O": 37.61, "Si": 26.36}, "how_its_cells_were_made": "The learned potential PET-MAD-S 1.6 cooled 6 melts of about 100 atoms (starting temperature 3900 to 4400 K) at 110 to 120 K/ps, with its pressure corrected to DFT's, to 45% of their starting temperature, and then to 300 K in a few ps. VASP, in r²SCAN+rVV10 without spin, then relaxed each glass's atoms and volume at 0 K. Springs kept the hot anions from pairing. So fast a quench leaves more disorder than a real glass has, and the composition may really crystallise or unmix.", "cell": "Number 3 of 6. One cell's values scatter about the glass's.", "atoms_in_the_cell": {"B": 13, "N": 23, "O": 39, "Si": 27}, "structure": {"method": "A learned potential's quench, last relaxed in r²SCAN+rVV10 by our DFT code.", "cubic_cell_side_angstrom": 10.769, "positions_angstrom": {"B": [[8.65, 10.3, 8.9], [1.84, 6.03, 0.69], [8.22, 3.7, 2.18], [10.69, 6.84, 4.01], [7.91, 7.87, 7.16], [6.47, 2.33, 0.86], [3.83, 9.98, 2.73], [6.8, 9.08, 5.2], [10.18, 4.64, 2.84], [4.84, 9.7, 0.68], [6.11, 7.8, 8.92], [4.06, 8.74, 9.15], [9.3, 3.28, 9.35]], "N": [[6.94, 4.14, 5.92], [3.67, 1.63, 9.85], [8.76, 10.11, 10.35], [3.2, 8.88, 3.37], [2.16, 7.14, 1.57], [1.53, 4.27, 5.76], [6.88, 8.05, 6.2], [5.37, 3.78, 8.22], [3.89, 10.55, 1.4], [1.59, 4.56, 1.01], [3.06, 10.66, 5.93], [7.44, 7.37, 8.45], [0.68, 7.91, 3.42], [4.98, 2.37, 1.46], [5.04, 8.36, 8.17], [5.69, 2.26, 4.19], [0.79, 1.53, 5.21], [6.5, 10.47, 5.59], [3.14, 3.56, 3.31], [8.28, 3.64, 8.33], [0.37, 3.66, 3.37], [2.63, 6.16, 4.54], [1.52, 6.07, 10.0]], "O": [[9.16, 8.29, 6.83], [9.78, 10.4, 8.18], [9.17, 2.04, 9.91], [6.23, 2.59, 10.05], [1.22, 10.06, 1.81], [7.05, 0.24, 3.04], [8.11, 3.51, 3.55], [8.5, 7.24, 0.22], [4.21, 4.0, 5.71], [2.78, 8.33, 9.2], [10.2, 4.21, 9.76], [9.69, 3.52, 5.9], [2.06, 1.86, 1.56], [5.91, 9.19, 1.39], [10.63, 8.33, 0.61], [1.69, 3.21, 9.31], [7.28, 1.14, 0.79], [0.3, 8.14, 8.53], [7.17, 5.09, 10.16], [9.37, 4.26, 1.76], [1.69, 1.08, 7.78], [5.14, 6.06, 6.84], [5.95, 7.33, 10.21], [7.23, 3.41, 1.32], [5.47, 1.15, 7.77], [7.43, 10.45, 8.3], [6.79, 8.65, 3.89], [10.07, 1.05, 1.34], [4.36, 8.24, 5.52], [4.61, 9.53, 10.14], [10.0, 5.92, 3.25], [5.66, 4.51, 3.33], [1.19, 0.7, 10.28], [8.53, 9.13, 2.0], [0.05, 6.63, 5.37], [4.6, 10.58, 3.79], [1.93, 6.53, 7.32], [7.84, 1.69, 6.56], [0.64, 9.77, 6.36]], "Si": [[0.85, 0.66, 1.08], [2.37, 7.35, 3.33], [6.82, 0.53, 7.06], [5.4, 4.5, 6.67], [0.37, 3.09, 5.15], [1.64, 7.26, 8.76], [8.79, 0.92, 0.27], [2.02, 1.62, 9.2], [5.01, 2.2, 8.91], [4.78, 3.14, 2.97], [7.42, 6.66, 10.0], [7.05, 9.49, 2.52], [10.42, 9.13, 7.41], [6.82, 3.91, 9.15], [1.01, 4.42, 10.13], [6.01, 0.63, 4.21], [3.62, 9.56, 4.96], [1.72, 3.48, 2.35], [0.92, 8.43, 1.79], [3.74, 1.4, 0.82], [8.29, 3.27, 6.65], [6.69, 3.66, 4.31], [1.43, 5.97, 5.88], [5.29, 7.65, 6.66], [2.95, 4.44, 4.79], [1.53, 0.44, 6.21], [9.08, 8.72, 0.53]]}}, "density": {"method": "The volume that VASP's r²SCAN+rVV10 gave after the learned potential's quench.", "known_error": "It was 4% from the measured density (root mean square) in 45 oxide glasses and dense films.", "g_per_cm3": 2.45}, "thermal_conductivity": {"method": "Calculated by the harmonic theory of Allen and Feldman, in r²SCAN+rVV10 without spin, by our plane-wave PAW DFT code. That relaxed the cell's atoms again at its volume, to 0.003 eV/Å, and found its force constants by perturbation theory, at 500 eV and Γ. They were interpolated to 4×4×4 wavevectors, with the long-ranged forces of the Born charges. A mode's diffusivity sums its couplings to the others by the heat flux, and we gave that sum's delta function a Gaussian's standard deviation of 1.8 meV, which is four spacings of the lower half of the modes. The modes have Bose–Einstein statistics, and the structure is frozen at every temperature. Anharmonicity, the long free paths of sound waves, any electrons' heat and a film's interfaces are left out.", "known_error": "It usually reads low, and it failed its check on films. For about 55 bulk oxide glasses at room temperature, it gave a median 0.8 of the measured value, and 0.65 to 1.1 for eight in ten. About a quarter of those were measured as diffusivities, which we multiplied by our own heat capacities. For 19 oxide and nitride films the median was 0.8 too, but that range was 0.5 to 1.6, and it predicted the changes between one laboratory's films no better than assuming none. In–Zn and In–Ga–Zn oxides read 0.45 to 0.75, and no oxide of Hf or Zr could be checked. Other temperatures are nearly unchecked, and the cold values can be much lower still, as Si₃N₄'s was at 100 K.", "at_300_k_w_per_m_k": 1.02, "along_x_y_and_z_at_300_k_w_per_m_k": [0.97, 0.894, 1.2], "by_temperature_w_per_m_k": {"100 K": 0.439, "150 K": 0.653, "200 K": 0.811, "250 K": 0.929, "300 K": 1.02, "400 K": 1.15, "500 K": 1.23, "600 K": 1.29}}, "dielectric_response": {"method": "Perturbation theory in r²SCAN+rVV10 by our DFT code, on a shifted 2×2×2 mesh, with the ions' part from the harmonic modes at Γ. One soft mode can dominate that part in a cell.", "known_error": "These weren't themselves checked against measurements. In 356 oxide cells both constants were a median 2% above those of a method in VASP, whose static constant erred by about 25% against measured oxides. That one was 1.6 to 1.8 times too high for five of nine films with much La or Zr, and only 0.4 to 0.6 of the four highest measured constants, those of Nb₂O₅, SrTa₂O₆, LaLuO₃ and a bismuth borate.", "electronic_dielectric_constant": 2.8, "static_dielectric_constant": 5.17, "mean_born_charges_e": {"B": 2.22, "N": -2.05, "O": -1.77, "Si": 3.24}}, "run_times": ["r²SCAN+rVV10 relaxation, perturbation theory with a field and Allen–Feldman sums in our DFT code (102 atoms): 385 s on 16 vCPUs (AMD EPYC)."]}